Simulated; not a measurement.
{"material": "C2/m NbSb₂(20-1) on P6₃/mmc Ti(10-10)", "family": "joints between two conductors", "design": {"substrate": "Ti", "film": "NbSb2", "fit": 1}, "method": "One abrupt interface between two stoichiometric slabs in vacuum, at 0 K, with the film strained to the substrate. Indices are on the axes of each space group's standard setting. Each crystal was relaxed beforehand in r²SCAN+rVV10 in VASP. The learned potential PET-MAD ranked its faces and endings, and with D3 chose the arrangement, and but for magnetic metals and some other magnets set the film's thinning and inner displacements and each slab's far face, which DFT holds as they are. r²SCAN+rVV10 in our DFT code (PAW, 480 eV, dipole correction) relaxed up to 6 Å on each side of the interface, and the same atoms of each slab alone, for up to three pairs of endings. The values are those of the pair with the highest work of separation less the cost of its two cuts, which is the potential's less what the bare slabs gain in DFT.", "check_against_measurements": {"summary": "The works were compared with published values for 30 pairs. The 6 pairs of solid elements, whose values rest on estimated surface energies, were 0.27 J/m² off (root mean square), but the 24 of a metal on a carbide, nitride or boride, mostly measured as liquid drops and then raised by 28% (the median by which the solid metals' calculated surface energies exceed their liquids' measured surface tensions), were 1.3 J/m² too high on average, and their differences hardly beat predicting none (1.15 against 1.26 J/m²). The work functions of 41 faces, nearly all of elements, were 0.31 eV off, and 0.11 eV too low on average. Works between other compounds, and the distance, are unchecked. About a fifth of the library was added after this comparison: most of its magnets, ordered alloys and semimetals, every crystal of over 24 atoms, and those with Pr, Nd or a noble gas.", "properties": {"work of separation": {"bar": "missed, with an error in a change of 1.18 J/m², against a bar of 0.45 and 1.44 for predicting no change", "least_change_taken_as_resolved": "1.45 J/m²"}, "contact potential": {"bar": "missed, with an error in a change of 0.41 eV, against a bar of 0.30 and 0.82 for predicting no change", "least_change_taken_as_resolved": "0.45 eV"}}}, "warnings": ["Nothing tests how far the two crystals would react in time, or whether this interface could be grown. Other faces, endings or oxygen contents can give very different values."], "caution": "Some of these results are doubtful; see the notes after them.", "substrate": {"formula": "Ti", "space_group": "P6_3/mmc", "lattice_lengths_A": [2.93, 2.93, 4.638], "face": "(10-10)", "cells_in_the_ending": 1, "outer_planes_before_relaxing": "Ti, Ti at 0.8 Å, Ti at 2.5 Å", "bare_work_function_eV": 3.96}, "film": {"formula": "NbSb2", "space_group": "C2/m", "lattice_lengths_A": [10.262, 3.658, 8.371], "face": "(20-1)", "cells_in_the_ending": 1, "outer_planes_before_relaxing": "Sb, Sb at 0.3 Å, Nb at 1.0 Å, Nb at 2.1 Å", "on_the_relaxed_bare_face": "each element's outermost atom lies at a depth of 0.0 Å for Sb and 1.0 Å for Nb", "note": "The lattice lengths are the unstrained crystal's, and the bare levels the strained film's.", "bare_work_function_eV": 4.81}, "fit": "2 cells of NbSb₂(20-1) on 4 of Ti(10-10), with [112] along [2-42-3], in 54.4 Å² and 76 atoms; the film is strained by +2.5% and −0.8% in the plane and −0.2% along its normal", "values": {"work_of_separation_J_per_m2": 3.3, "shortest_distance_across_A": 2.7, "contact_potential_eV": 0.85}, "standard_errors": {}, "definitions": {"work_of_separation_J_per_m2": "The energy to part the interface into two relaxed slabs, with the film still strained.", "shortest_distance_across_A": "The shortest distance between an atom of the substrate and one of the film.", "contact_potential_eV": "The film's work function less the substrate's, on the bare faces that join."}, "search": ["the learned potential PET-MAD, with D3's dispersion, relaxed 32 placings, and has a work of separation of 3.67 J/m² for this one", "Ti ends, before relaxing and in one cell of its face, in Ti, Ti at 0.8 Å, Ti at 2.5 Å", "NbSb₂ ends, before relaxing and in one cell of its face, in Sb, Sb at 0.3 Å, Nb at 1.0 Å, Nb at 2.1 Å"], "other_endings": [], "bonding": "shortest distance across 2.70 Å (Sb–Ti, the film's atom first); contacts within 1.17 times their covalent radii and 0.7 Å of both atoms' shortest: Sb–Ti 27.6 per nm² at 2.70–3.46 Å, Nb–Ti 9.2 per nm² at 3.05–3.55 Å", "structure": {"cell_A": [[5.86, 4.638, 0.0], [-5.86, 4.638, 0.0], [0.0, 0.0, 40.32]], "symbols": "Ti Ti Ti Ti Ti Ti Ti Ti Ti Ti Ti Ti Ti Ti Ti Ti Ti Ti Ti Ti Ti Ti Ti Ti Ti Ti Ti Ti Ti Ti Ti Ti Ti Ti Ti Ti Ti Ti Ti Ti Sb Sb Nb Nb Sb Sb Sb Sb Nb Nb Sb Sb Sb Sb Nb Nb Sb Sb Sb Sb Nb Nb Sb Sb Sb Sb Nb Nb Sb Sb Sb Sb Nb Nb Sb Sb", "substrate_atoms": 40, "positions_from_the_learned_potential_A": [[-0.01, 8.12, 7.37], [-1.47, 5.8, 8.18], [4.39, 3.48, 9.76], [-2.93, 5.8, 10.58], [-0.0, 8.12, 12.27], [-1.46, 5.8, 13.11], [-1.41, 8.13, 14.69], [-2.86, 5.85, 15.64], [-0.36, 8.13, 17.04], [-1.54, 5.76, 18.23], [2.92, 3.48, 7.37], [1.46, 1.16, 8.18], [1.46, 3.48, 9.76], [-0.0, 1.16, 10.58], [2.93, 3.48, 12.27], [-4.39, 5.8, 13.11], [1.49, 3.45, 14.76], [-0.06, 1.39, 15.75], [2.74, 3.37, 17.47], [-4.38, 5.42, 17.97], [-2.94, 3.48, 7.37], [1.46, 5.8, 8.18], [1.46, 8.12, 9.76], [-0.0, 5.8, 10.58], [-2.93, 3.48, 12.27], [1.46, 5.8, 13.11], [1.43, 8.12, 14.96], [-0.03, 5.63, 15.77], [-2.6, 3.45, 17.03], [1.4, 6.42, 18.17], [-0.01, 3.48, 7.37], [4.39, 5.8, 8.18], [-1.47, 3.48, 9.76], [2.93, 5.8, 10.58], [-0.0, 3.48, 12.27], [-1.46, 1.16, 13.11], [-1.56, 3.48, 14.66], [2.91, 5.68, 15.7], [0.08, 3.55, 17.84], [4.35, 5.74, 18.09], [2.67, 5.16, 32.95], [-0.72, 3.77, 32.7], [-3.46, 3.27, 31.91], [0.66, 5.61, 30.81], [-2.06, 5.13, 30.27], [3.38, 6.1, 29.89], [0.77, 5.76, 27.91], [-2.58, 4.41, 27.58], [3.48, 6.24, 26.96], [-1.21, 6.24, 25.8], [-1.0, 3.43, 25.18], [1.51, 6.72, 24.86], [-1.1, 6.44, 22.89], [-1.54, 2.77, 22.55], [1.64, 6.84, 21.88], [-0.23, 4.68, 20.83], [-2.86, 3.88, 19.8], [2.49, 4.75, 19.96], [-0.26, 7.48, 32.95], [-3.65, 6.09, 32.7], [-0.53, 0.95, 31.91], [3.59, 3.29, 30.81], [0.87, 2.82, 30.27], [0.45, 8.42, 29.89], [3.7, 3.44, 27.91], [0.35, 2.09, 27.58], [0.55, 8.56, 26.96], [1.72, 3.92, 25.8], [-3.93, 5.74, 25.18], [4.44, 4.4, 24.86], [1.81, 4.04, 22.89], [-4.42, 4.98, 22.54], [4.53, 4.62, 21.96], [-3.03, 6.74, 20.77], [0.12, 1.89, 20.16], [-0.41, 7.63, 19.87]], "relaxed_positions_A": [[-0.01, 8.12, 7.37], [-1.47, 5.8, 8.18], [4.39, 3.48, 9.76], [-2.93, 5.8, 10.58], [0.0, 8.12, 12.27], [-1.46, 5.8, 13.11], [-1.42, 8.13, 14.71], [-2.85, 5.88, 15.66], [-0.36, 8.15, 17.08], [-1.61, 5.86, 18.25], [2.92, 3.48, 7.37], [1.46, 1.16, 8.18], [1.46, 3.48, 9.76], [-0.0, 1.16, 10.58], [2.93, 3.48, 12.27], [-4.39, 5.8, 13.11], [1.49, 3.47, 14.78], [-0.04, 1.37, 15.73], [2.57, 3.44, 17.54], [-4.38, 5.44, 18.0], [-2.94, 3.48, 7.37], [1.46, 5.8, 8.18], [1.46, 8.12, 9.76], [-0.0, 5.8, 10.58], [-2.93, 3.48, 12.27], [1.46, 5.8, 13.11], [1.41, 8.15, 14.91], [-0.01, 5.67, 15.74], [-2.68, 3.46, 17.03], [1.4, 6.36, 18.18], [-0.01, 3.48, 7.37], [4.39, 5.8, 8.18], [-1.47, 3.48, 9.76], [2.93, 5.8, 10.58], [0.0, 3.48, 12.27], [-1.46, 1.16, 13.11], [-1.54, 3.48, 14.66], [2.94, 5.69, 15.67], [-0.07, 3.57, 17.87], [4.34, 5.75, 18.13], [2.69, 5.17, 33.06], [-0.7, 3.78, 32.81], [-3.44, 3.28, 32.02], [0.69, 5.62, 30.92], [-2.04, 5.14, 30.38], [3.4, 6.1, 30.0], [0.79, 5.77, 28.02], [-2.56, 4.42, 27.69], [3.51, 6.25, 27.07], [-1.19, 6.24, 25.92], [-0.98, 3.43, 25.29], [1.53, 6.73, 24.97], [-1.05, 6.46, 22.98], [-1.51, 2.77, 22.6], [1.66, 6.85, 21.94], [-0.2, 4.68, 20.9], [-2.77, 3.86, 19.81], [2.52, 4.78, 20.06], [-0.24, 7.49, 33.06], [-3.63, 6.1, 32.81], [-0.51, 0.96, 32.02], [3.62, 3.3, 30.92], [0.89, 2.82, 30.38], [0.47, 8.42, 30.0], [3.72, 3.45, 28.02], [0.37, 2.1, 27.69], [0.58, 8.57, 27.07], [1.74, 3.92, 25.92], [-3.91, 5.75, 25.29], [4.46, 4.41, 24.97], [1.85, 4.09, 23.0], [-4.39, 5.0, 22.58], [4.55, 4.61, 22.04], [-3.0, 6.75, 20.82], [0.14, 1.91, 20.2], [-0.36, 7.62, 19.93]], "largest_force_eV_per_A": 0.071}, "notes_on_the_results": {"warnings": ["NbSb₂ has few states at its Fermi level, which its faces, strain or doping can therefore move, and it's calculated without spin–orbit coupling."]}, "run_times": ["structure search with the learned potential PET-MAD and D3 (76 atoms): 114 s on 16 vCPUs (Intel Xeon).", "r²SCAN+rVV10 relaxation of a slab in our DFT code, 3 runs (36 to 76 atoms): 37 to 185 s each on 16 vCPUs (AMD EPYC).", "r²SCAN+rVV10 single point of a slab in our DFT code (76 atoms): 613 s on 60 vCPUs (Intel Xeon).", "r²SCAN+rVV10 single point of a slab in our DFT code, 2 runs (36 to 40 atoms): 66 to 121 s each on 16 vCPUs (AMD EPYC)."]}